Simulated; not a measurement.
{"formula": "LiTiS2", "space_group": "P-3m1", "property": "magnetic ground state among collinear orders", "method": {"name": "r²SCAN", "program": "dft", "known_error": "On metals with no moment on V to Ni or in an f shell in our tests, it told rightly whether a magnet has a net moment or is an antiferromagnet in 4 of 7, gave moments to 7 of 18 that have no magnetic order, and made weak magnets' moments several times too large. Its competing phases and elements may have used one too. Put on one zero, their energies agreed within 0.13 meV per atom in nine of ten, but about one magnetic run in fifty ended in another state."}, "notes": ["The moments are spins alone, and a site's is that within a sphere whose radius is about 0.4 of its atom's shortest bond.", "The polarisation is averaged over about 0.1 eV.", "Without a U, r²SCAN can turn an insulating sulfide or selenide with moments into a metal, as r²SCAN did GaV₄S₈ in our tests, though most such metals had no gap in HSE06 either.", "r²SCAN can give a metal moments that are too large, or that the real one lacks, and can choose the wrong order."], "caution": "Some of these results are doubtful; see the notes after them.", "structure": {"cell": {"a": 3.479, "c": 6.158}, "sites": [["Li", "1a", 0, 0, 0], ["Ti", "1b", 0, 0, 0.5], ["S", "2d", "1/3", "2/3", 0.2647]], "relaxed_in": "r²SCAN", "starting_structure": "a measured one from the Crystallography Open Database"}, "values": {"magnetic_order": "ferromagnetic", "kind_of_order_is_decided_in_this_method": false, "net_moment_μB_per_formula_unit": 0.89, "magnetisation_T": 0.16, "site_moments_μB": {"Ti": 0.67}, "spin_polarisation_at_fermi_level_percent": 37, "list_of_orders": [{"order": "parallel spins", "energy_meV_per_magnetic_atom": 0}, {"order": "spins opposed in none of the Ti–Ti pairs at 3.48 Å and all at 6.16 Å", "energy_meV_per_magnetic_atom": 1.7}, {"order": "spins opposed in 1/3 of the Ti–Ti pairs at 3.48 Å and none at 6.16 Å", "energy_meV_per_magnetic_atom": 10.5}, {"order": "spins opposed in 1/3 of the Ti–Ti pairs at 3.48 Å and all at 6.16 Å", "energy_meV_per_magnetic_atom": 12.9}]}, "ground_state": {"method": "r²SCAN", "program": "dft", "energy_above_hull_meV_per_atom": 0}, "notes_on_the_results": {"notes": ["By their coarse meshes of k-points, the list's energies can be several meV off.", "The magnetic order is undecided, since the lowest states are too close to rank with confidence. One of them has opposed spins and no net moment, and the values are for another.", "This is the lowest state found from nine collinear starts. The list's distances and energies, per Ti, are from rougher runs with fewer k-points, on the structure relaxed from parallel spins. With the full k-points, and relaxed only where that promised a gain, the best other state lies 2.3 meV per Ti higher. The list leaves out further states, from +28 up.", "It isn't a half-metal: the minority spin has a gap of 1.17 eV, but the Fermi level lies 0.26 eV above it."]}}